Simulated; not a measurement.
{"series": "Films of Ru2NbAl (Heusler) with diffuse faces", "what_changes": "the face and the current's direction", "about": "These values are gathered from the members' own records, and the series may have further members that aren't given here. A pair of members is compared in the methods that have both. The methods disagree on it if two put it in opposite orders, each by more than any stated margin, and it's otherwise too close to tell if one is within that margin. Signs are counted likewise. A percentage is null where the mean size is within the margin. Agreement between methods doesn't show that they're right.", "quantities": [{"quantity": "the resistivity at 10 nm and 295 K, in µΩ cm", "methods_and_checks": ["Plane-wave PAW DFT, on perfect crystals, each at its functional's own 0 K lattice. Each film or square line is a flawless single crystal at 295 K, with the bulk's bands, and with walls that are assumed to scatter every electron diffusely. Grain boundaries, liners, surface states and confinement are left out, so the narrowest widths only show that model's limit. It's solved in the relaxation-time approximation, in which each state takes the transport time of the nearest patch of the Fermi surface in the bulk's full Boltzmann solution for scattering by phonons. A mean is over 192 evenly spread orientations, as for long grains in series. This model passed its lab check on elemental metals' films. With diffuse faces the main method differed from 16 measured rises in resistivity of thin single-crystal films, of 6 elemental metals and nearly all from one laboratory, by 39% on average (12 too low), where our limit for passing is 50%, and gave about half of the one magnet's. It differed from 12 less certain values by a factor of 1.5 on average. An earlier study of this model missed a stricter limit on more films. Lines are unchecked. No compound has a firm check. The indices count a conventional cell whose a, b and c are 6.15, 6.15 and 6.15 Å. It has a gap in HSE06, so it may be no metal. A hybrid's coarse mesh can open a false gap."], "members": [{"member": "(001), with the current along [110]", "r²SCAN": 109.0, "PBEsol": 57.4, "RPBE": 78.9, "r²SCAN with spin–orbit coupling": 109.0}, {"member": "(001), with the current at right angles to [110]", "r²SCAN": 109.0, "PBEsol": 57.4, "RPBE": 78.9, "r²SCAN with spin–orbit coupling": 109.0}, {"member": "(110), with the current along [1-10]", "r²SCAN": 180.0, "PBEsol": 75.1, "RPBE": 104.0, "r²SCAN with spin–orbit coupling": 179.0}, {"member": "(110), with the current at right angles to [1-10]", "r²SCAN": 113.0, "PBEsol": 61.3, "RPBE": 84.2, "r²SCAN with spin–orbit coupling": 113.0}, {"member": "(111), with the current along [10-1]", "r²SCAN": 175.0, "PBEsol": 71.9, "RPBE": 99.6, "r²SCAN with spin–orbit coupling": 177.0}, {"member": "(111), with the current at right angles to [10-1]", "r²SCAN": 175.0, "PBEsol": 71.9, "RPBE": 99.6, "r²SCAN with spin–orbit coupling": 177.0}], "agreement": {"margin": 2.0, "all methods": {"on_each_member's_sign": {"agree": 6, "disagree": 0}, "on_each_pair's_order": {"agree": 11, "disagree": 0, "too_close_to_tell": 4}}, "PBEsol against r²SCAN": {"on_each_member's_sign": {"agree": 6, "disagree": 0}, "on_each_pair's_order": {"agree": 13, "disagree": 0, "too_close_to_tell": 2}, "mean_difference": -77.7, "mean_absolute_difference_as_percent_of_the_mean_size": 54.1, "mean_absolute_difference_in_changes_between_members_as_percent_of_their_mean_size": 76.8}, "RPBE against r²SCAN": {"on_each_member's_sign": {"agree": 6, "disagree": 0}, "on_each_pair's_order": {"agree": 13, "disagree": 0, "too_close_to_tell": 2}, "mean_difference": -52.6, "mean_absolute_difference_as_percent_of_the_mean_size": 36.7, "mean_absolute_difference_in_changes_between_members_as_percent_of_their_mean_size": 67.8}, "r²SCAN with spin–orbit coupling against r²SCAN": {"on_each_member's_sign": {"agree": 6, "disagree": 0}, "on_each_pair's_order": {"agree": 11, "disagree": 0, "too_close_to_tell": 4}, "mean_difference": 0.5, "mean_absolute_difference_as_percent_of_the_mean_size": 0.6, "mean_absolute_difference_in_changes_between_members_as_percent_of_their_mean_size": 3.4}}}]}